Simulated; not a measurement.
{"formula": "Mg2BiN", "space_group": "R-3m", "property": "relaxed structure and formation energy", "method": {"name": "r²SCAN", "program": "our DFT code", "known_error": "On compounds other than oxides and halides in our tests, it missed measured formation enthalpies by 0.06 eV per atom and volumes by 1.6% on average. Its competing phases and elements may have used one too. Put on one zero, their energies agreed within 0.13 meV per atom in nine of ten, but about one magnetic run in fifty ended in another state."}, "notes": ["A learned potential took the relaxation's first steps, and DFT finished it. No distortion of lower symmetry was looked for, except any that an order of spins or orbitals brings, so the crystal may be unstable against one.", "The values with spin–orbit coupling rest on a further run, with no atom moved. All the others leave it out. In our tests on six compounds, our DFT code and VASP differed by 0.01 eV per atom on average in the coupling's effect on the formation energy.", "The hull is built from a list of measured and predicted phases of these elements, in the same method. Most of those were relaxed by a learned potential and then loosely by DFT, which in a few left the potential's cell as it was.", "Without spin–orbit coupling, which lowers free atoms of Tl, Pb, Bi and Po, the cohesive energy is too high.", "The states at the Fermi level are averaged over about 0.1 eV.", "The formation energy is relative to hcp Mg, rhombohedral Bi and N₂ molecules.", "Our list of phases has no other structure of this formula, so none was compared."], "values": {"formation_energy_eV_per_atom": -0.62, "energy_above_hull_meV_per_atom": 29, "cohesive_energy_eV_per_atom": 3.24, "band_gap_eV": 0.0, "states_at_fermi_level_per_eV_per_atom": 0.1, "unenhanced_sommerfeld_coefficient_mJ_per_K2_per_mol_of_atoms": 0.23, "density_g_per_cm3": 6.41, "volume_Å3_per_atom": 17.58, "magnetic_order": "none", "formation_energy_with_spin_orbit_eV_per_atom": -0.605, "band_gap_with_spin_orbit_eV": 0.0, "states_at_fermi_level_with_spin_orbit_per_eV_per_atom": 0.11, "dimensions_of_bonding": 3, "is_polar": false, "nearest_neighbours_Å": {"Mg–N": 2.16, "Bi–Bi": 3.31}, "neighbours": {"Mg": "3 N at 2.16 Å, 9 Mg (3 at 2.77 and 6 at 3.31 Å) and 3 Bi at 3.31 Å", "Bi": "6 Bi at 3.31 Å and 6 Mg at 3.31 Å", "N": "6 Mg at 2.16 Å [NMg₆ octahedron, angles 80 to 100°]"}, "lowest_mixture_of_other_formulas": [{"formula": "Mg3N2", "space_group": "Ia-3", "share_of_atoms": 0.417, "formation_energy_eV_per_atom": -0.922, "structure_is_from": "the Materials Project"}, {"formula": "Mg3BiN", "space_group": "Pm-3m", "share_of_atoms": 0.417, "formation_energy_eV_per_atom": -0.635, "structure_is_by_analogy": true}, {"formula": "Bi", "share_of_atoms": 0.167}], "energy_above_that_mixture_meV_per_atom": 29}, "structure": {"cell": {"a": 3.307, "c": 22.271}, "sites": [["Mg", "6c", 0, 0, 0.2117], ["Bi", "3a", 0, 0, 0], ["N", "3b", 0, 0, 0.5]], "relaxed_in": "r²SCAN", "before_relaxation": {"source": "a calculated one from the Alexandria database", "space_group": "R-3m", "cell": {"a": 3.326, "c": 22.546}, "sites": [["Mg", "6c", 0, 0, 0.2117], ["Bi", "3a", 0, 0, 0], ["N", "3b", 0, 0, 0.5]]}}, "notes_on_the_results": {"notes": ["Through its 3 N, Mg shares edges with 3 Mg, and corners with 9 Mg (Mg–N–Mg 100 to 180°). That count leaves out Bi.", "The relaxed crystal is itself among the listed phases, one from Alexandria.", "No moments survive from a start with parallel spins. The first, coarse run had moments, which died in the relaxation."]}, "run_times": {"relaxation_and_ground_state": ["The learned potential PET-MAD, first guess at the structure, which DFT may not use (4 atoms): 10 s on 4 vCPUs (AMD EPYC).", "Our DFT code, r²SCAN single point, 3 runs (4 atoms): from 6 s (578 k-points, light settings) to 8 s (578 k-points, spin-polarised, light settings) on 4 vCPUs (AMD EPYC), summing to 22 s.", "Our DFT code, r²SCAN relaxation, 3 runs (4 atoms, 6 steps): from 4 s (675 k-points, spin-polarised) to 11 s (3,200 k-points) on 16 vCPUs (AMD EPYC), summing to 23 s.", "Our DFT code, r²SCAN single point with band energies (4 atoms, 722 k-points, bands at 319 k-points): 13 s on 4 vCPUs (AMD EPYC).", "Our DFT code, r²SCAN single point with density of states (4 atoms, 2,700 k-points): 20 s on 4 vCPUs (AMD EPYC).", "Our DFT code, r²SCAN+SOC single point with density of states (4 atoms, 2,700 k-points): 9 s on 16 vCPUs (AMD EPYC).", "Together these used 13 vCPU-minutes."]}}